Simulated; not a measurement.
{"formula": "YbCd2", "space_group": "P6_3/mmc", "property": "optical response and colour of a metal", "method": {"name": "r²SCAN", "program": "dft", "known_error": "In our tests on 21 metals, its reflectance near 633 nm missed the measured one by 4 percentage points in the median, but by 19 to 28 in copper, TiN and AuAl₂, and in an earlier test by 38 in VN."}, "notes": ["The spectrum is that of independent particles, without local fields or spin–orbit coupling. The free electrons' damping isn't calculated, but taken as 0.1 eV. The transitions between bands are smeared by 0.1 eV, and their lifetimes, which would smooth peaks and dips, are left out.", "A reflectance is a flat surface's at normal incidence, and the colour is that of its mirror reflection in daylight. They and ε are means over polarisations. The film is free-standing and has that mean ε, and the sunlight is AM1.5G. The sphere is far smaller than the wavelength, and a value for a range is a mean over photon energy.", "Correlation, which makes the electrons of a narrow f band heavier, is left out, so the real plasma energies are probably lower. r²SCAN misplaces the f levels of Yb, so the transitions from or to them are unreliable.", "The lowest plasmon is taken as the first energy at which ε₁ rises through zero with an ε₂ under 2, or under 5 if that zero is sharp. The strongest peak of energy loss can lie far higher. Over 8 eV ε₁ often grazes zero, so the plasmon can be many eV wide, and another zero could have counted. Its energy hasn't been tested against measurement.", "The remaining notes are on the crystal's structure and ground state.", "r²SCAN binds trivalent Yb too weakly, by about 0.6 eV for each Yb atom beyond its usual error, and divalent YbCl₂ by 0.4, in our tests against measurement. It also puts Yb's filled 4f levels too high, which narrows the gap of a compound of divalent Yb or closes it."], "caution": "The crystal's structure or ground state is in some doubt; see the notes after the results.", "values": {"unscreened_plasma_energy_of_free_electrons_eV": 3.7, "least_unscreened_plasma_energy_over_polarisations_eV": 3.53, "polarisation_of_plasmon_and_onset": "none, as they are those of the mean ε", "lowest_plasmon_eV": 11.01, "interband_onset_eV": null, "reflectance_percent": {"450 nm": 67, "550 nm": 70, "633 nm": 72, "650 nm": 72}, "permittivity_at_633_nm": {"ε1": -14, "ε2": 14}, "interband_ε2": {"0.5 eV": 116, "0.75 eV": 68, "1 eV": 44, "1.25 eV": 35, "1.5 eV": 27, "2 eV": 14, "3 eV": 5.8, "5 eV": 4.8}, "plasmonic_quality_−ε1/ε2_at_633_nm": 0.99, "colour_CIELAB": {"L*": 87, "a*": -2, "b*": 3, "C*": 4}, "sunlight_absorbed_by_an_opaque_piece_percent": 28, "daylight_through_a_10_nm_film_percent": 29, "width_of_hyperbolic_range_eV": 0.0, "absorption_of_a_small_sphere_in_water_um2_per_um3": {"400 to 700 nm": 25, "700 to 1350 nm": 3.6}, "mean_interband_ε2_from_800_to_2500_nm": 54}, "structure": {"cell": {"a": 5.939, "c": 9.488}, "sites": [["Yb", "4f", "1/3", "2/3", 0.0598], ["Cd", "2a", 0, 0, 0], ["Cd", "6h", 0.8296, 0.6592, 0.25]], "relaxed_in": "r²SCAN", "starting_structure": "a calculated one from the Materials Project"}, "ground_state": {"method": "r²SCAN", "program": "dft", "energy_above_hull_meV_per_atom": 5, "magnetic_order": "none"}, "notes_on_the_results": {"notes": ["The free electrons' plasma energy is 3.70 eV (3.8 across c and 3.5 along c). With the transitions between bands, the lowest plasmon lies at 11.01 eV, where the mean ε₁ rises through zero and ε₂, with the free electrons' part, is 0.61.", "Up to 8 eV, the mean ε₂ of the transitions between bands has a local peak of 7.0 at 3.6 eV. It is already over 1 at 0.3 eV, the lowest energy that is looked at, so no onset is given. A clear window, in which it stays under 1 just above the plasmon, is looked for only where the plasmon lies under 5 eV.", "At 633 nm, depending on the polarisation, it reflects 75% across c and 66% along c, a contrast of 9 points.", "Between 0.5 and 5 eV, a small sphere of it in water absorbs with its most prominent peak at 3.20 eV, where its cross-section for each volume is 62 μm² per μm³ and ε is −2.5 + 5.3i for the polarisation that absorbs most. By 5 eV that cross-section has risen further, to 107. The sphere's plasmon needs ε₁ near −3.5 and a small ε₂.", "The remaining notes are on the crystal's structure and ground state.", "The crystal lies 5 meV per atom above another structure of this formula, one built by analogy in space group P6/mmm.", "Spin–orbit coupling takes the ground state's density of states at the Fermi level from 0.72 to 1.60 per eV per atom. So large a change may come from a sharp peak, and is then unreliable."]}, "run_times": {"this_property": ["r²SCAN single point with independent-particle optics (12 atoms, 320 k-points, 233 bands, k·p interpolation between the k-points): 3.8 min on 4 vCPUs (AMD EPYC)."]}}